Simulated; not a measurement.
{"formula": "Co3O4", "space_group": "Fd-3m", "property": "the elastic constants, and the bulk, shear and Young's moduli, in a hybrid", "method": {"name": "small strains in a hybrid, starting from the crystal as relaxed in B3LYP", "program": "dft", "run_in": "B3LYP", "as_run": ["The DFT code strained the relaxed crystal in B3LYP. Its stresses aren't corrected for its coarse k-mesh, since we make no such correction for a magnetic insulator."], "in_general": "The crystal is strained slightly along each independent direction, in the hybrid that relaxed it and its own magnetic order. Each cell's atoms are relaxed on a coarse k-mesh, and r²SCAN's change of stress on a fine one corrects for that, except in a magnetic or correlated insulator, or where a strain nearly closes r²SCAN's gap. The moduli are Hill's means at 0 K. The DFT code relaxes the crystal and each strained cell's atoms, and gives the stresses. Our own scripts combine them and fit the constants."}, "notes": ["The DFT code strained the relaxed crystal in B3LYP. Its stresses aren't corrected for its coarse k-mesh, since we make no such correction for a magnetic insulator."], "structure": {"origin_choice": 2, "cell": {"a": 8.135}, "sites": [["Co", "8a", 0.125, 0.125, 0.125], ["Co", "16d", 0.5, 0.5, 0.5], ["O", "32e", 0.2643, 0.2643, 0.2643]], "relaxed_in": "B3LYP", "starting_structure": "a measured one from the Crystallography Open Database"}, "values": {"bulk_modulus_in_GPa": 217, "shear_modulus_in_GPa": 99, "Young's_modulus_in_GPa": 257}, "notes_on_the_results": {"notes": ["Elastic constants in GPa (atoms relaxed under strains of about 1%, averaged over magnetic domains): C₁₁ = 314, C₁₂ = 168, C₄₄ = 121.", "A polycrystal, by Hill's mean: bulk modulus 217 GPa, shear modulus 98.7 GPa, Young's modulus 257 GPa, Poisson's ratio 0.30."]}, "run_times": {"this_calculation": ["B3LYP relaxation in a fixed cell for the elastic constants, 5 runs (28 atoms, 25 k-points, spin-polarised): from 2.9 min (1 step) to 35 min (6 steps) on 16 vCPUs (AMD EPYC), summing to 1.8 h."]}}